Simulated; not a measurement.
{"step": "CNH* → CN* + H*", "face": "Co(0001)", "about": "Part of a network of reactions for the thermal atomic layer deposition of Co on itself. The slab was cut from the crystal at rev-vdW-DF2's lattice (a = 2.478, c = 4.003 Å), and is 6.0 Å thick, with its lowest 50% of atoms held. It's a magnet in rev-vdW-DF2, with up to 1.7 μB on an atom, and the learned potentials that proposed its structures take no spin. In rev-vdW-DF2's tests of this slab with Cl, CO and an adatom, a finer k-mesh than the energies' moved an energy of adsorption by up to 0.02 eV (1.2%), a wider cell (where the site was the same) by 0.01 eV (0.7%), and more held layers by 0.02 eV (0.9%), where the percentages are of those energies' mean size. r²SCAN+rVV10 makes the clean slab a stronger magnet than rev-vdW-DF2 does (1.80 μB an atom against 1.67), and can stand apart on it: counted from CH₄ and H₂, it puts a C atom 0.67 eV higher, against at most 0.13 on the pure metals without spin.", "method": "Plane-wave PAW DFT in our DFT code. rev-vdW-DF2 made the structures and vibrations, from starts that learned potentials proposed, and r²SCAN+rVV10, optB88-vdW and RPBE are single points on those structures. optB88-vdW is close kin to rev-vdW-DF2, so their agreement shows little, and RPBE has no dispersion, so it binds large fragments too weakly. A star marks what is adsorbed. Each fragment is alone in its cell on a clean face, where a film that grows is crowded and rough. Energies are electronic, with no zero-point energy unless they say so. The slab is Co64, with its lowest 32 atoms held, in a cell of 0.85 nm² by 22.5 Å, with a dipole correction. Its k-mesh is 2×2 shifted for structures and 3×3 shifted for energies, which are extrapolated from a Gaussian smearing of 0.2 eV. Each energy had a search for lower electronic states. rev-vdW-DF2's also tested for a magnet, and the other methods have spin only where it found one. Wavenumbers are with the slab held still, so by the reduced mass the stretch of a bond to one of its atoms is too low, by up to about half where that atom is much the lighter. Reactants and products are each at their lowest found, and apart, from runs that aren't among those timed here. Atoms count as bonded within 1.22 times the sum of their covalent radii plus 0.1 Å, and hollows of different stacking aren't told apart.", "search": "The learned potential PET-MAD began 18 scans and 40 guesses with the bonds half made, and refined the lowest, which it also tried at 24 other places. Another learned potential climbed from 32 copies of the lowest tops. DFT tried 4 of the lowest paths, and a lower one may exist. Moves between sites and conformers are taken to be faster than the step. One calculator jumped between all these structures, which is the likely cause of any warning on its trajectory's energy.", "known_errors": ["Against 15 barriers of small molecules on Ru, Rh, Ir and NiAl, derived from measurements (three are those of functionals that match molecular beams, one of them RPBE), the mean absolute error was 0.41 eV (46% of the mean size) in rev-vdW-DF2, 0.50 (55%) in r²SCAN+rVV10, 0.35 (39%) in optB88-vdW and 0.16 (18%) in RPBE. On average rev-vdW-DF2 put the 7 from the gas 0.56 eV (77%) too low, the 5 splittings on the surface 0.29 eV (31%) too low and the 3 recombinations 0.28 eV (22%) too high. In rev-vdW-DF2, 29 differences between them of over 0.2 eV (0.87 on average) were 58% off, and 86% had the right sign. So rev-vdW-DF2 missed our pass mark (0.2 eV and 25%, with differences under 50% off and 85% right in sign). RPBE met it. Trends between faces are barely tested. No measured case had a halogen, a precursor or a large ligand, or was on Mo or a silicide.", "A random 162 steps were searched again on PET-MAD alone, about three times as hard and from another seed. In rev-vdW-DF2 its top was over 0.1 eV lower (about 14% of a typical barrier) in 24, and that much higher in 11. Only 10 of the lower ones were converged saddles that lead to the products, and those were at most 0.5 eV lower.", "As a test of the program alone, VASP made r²SCAN+rVV10 single points on the same structures for 1099 steps of smaller fragments without spin. Its barriers differed from our DFT code's by a mean 0.004 eV (0.6% of their mean size), and by at most 0.03."], "outcome": "The top is a saddle that was converged on DFT's forces, with a negative curvature along its mode. DFT relaxations from its two sides gave the structures before and after it. Those could stop at 0.05 eV/Å, so either may be a shelf and no true minimum.", "top_above_the_reactants_eV": {"rev-vdW-DF2": 0.74, "r²SCAN+rVV10": 0.54, "optB88-vdW": 0.8, "RPBE": 0.89, "range": "0.35 eV, 47% of their mean size (0.26 eV without RPBE)"}, "reaction_energy_eV": {"rev-vdW-DF2": -0.43, "r²SCAN+rVV10": -0.73, "optB88-vdW": -0.37, "RPBE": -0.18, "range": "0.55 eV, 129% of their mean size (0.36 eV without RPBE)", "signs": "agree"}, "rates": {"about": "By transition-state theory, at kT/h over the highest in free energy of the top and the two sides, with no tunnelling, diffusion or count of equivalent paths. Where two fragments meet, a constant is per site, and is to be multiplied by both coverages. The adsorbate's atoms vibrate harmonically on a rigid slab, with imaginary modes and those under 50 cm⁻¹ raised to that, which understates the entropy of what is loosely bound.", "°C": [200, 300, 400], "forward": {"rev-vdW-DF2_zero_point_change_to_the_top_eV": -0.14, "rev-vdW-DF2_prefactor_over_the_top_at_300_°C_per_s": "3.0e+12", "log10_rate_constant_per_s": {"rev-vdW-DF2": [6.1, 7.2, 8.0], "r²SCAN+rVV10": [8.2, 9.0, 9.5], "optB88-vdW": [5.4, 6.7, 7.6], "RPBE": [4.5, 5.9, 6.9], "range": [3.7, 3.1, 2.6], "range_without_RPBE": [2.8, 2.3, 1.9]}}, "backward": {"rev-vdW-DF2_zero_point_change_to_the_top_eV": -0.07, "rev-vdW-DF2_prefactor_over_the_top_at_300_°C_per_s": "3.1e+13", "log10_rate_constant_per_s": {"rev-vdW-DF2": [1.7, 3.8, 5.3], "r²SCAN+rVV10": [0.7, 3.0, 4.6], "optB88-vdW": [1.6, 3.8, 5.3], "RPBE": [2.8, 4.7, 6.1], "range": [2.1, 1.7, 1.5], "range_without_RPBE": [1.0, 0.8, 0.7]}}}, "in_rev-vdW-DF2": {"apart": {"CNH*": "C to 3 Co", "CN*": "C to 3 Co; N to 3 Co", "H*": "H to 3 Co"}, "along_the_path": {"before": {"eV_against_the_top_on_the_structures_mesh": -0.71, "parting_N2–H3_Å": 1.03, "bonded": "C to 3 Co; N to 1 Co"}, "top": {"eV_against_the_top_on_the_structures_mesh": 0.0, "parting_N2–H3_Å": 1.36, "bonded": "C to 3 Co; N to 1 Co; H to 1 Co"}, "after": {"eV_against_the_top_on_the_structures_mesh": -0.79, "parting_N2–H3_Å": 2.51, "bonded": "C to 3 Co; N to 1 Co; H to 3 Co"}}, "at_the_top": {"bonds_to_the_slab_Å": {"C1–Co(s)": [1.82, 2.05, 2.1], "N2–Co(s)": [2.24], "H3–Co(s)": [1.7]}, "own_bonds_Å": {"C1–N2": 1.25}, "bader_charge_e": -0.69, "bader_charges_e": {"C1": 0.3, "N2": -1.09, "H3": 0.1}, "work_function_eV": {"clean": 5.21, "with_it": 5.35}, "d_band_centre_of_the_bonded_atoms_when_clean_eV": -1.39, "moment_of_the_cell_μB": {"clean": 106.89, "with_it": 105.71}, "largest_move_of_a_slab_atom_Å": 0.09, "wavenumbers_cm-1": "1157i 99 204 278 360 443 558 1324 1593", "structure_Å": "C1 0.00 0.00 1.36; N2 -0.88 0.62 1.98; H3 -1.27 1.78 1.38; Co(s) 1.06 -0.68 0.05; Co(s) -0.23 1.56 0.05; Co(s) -1.51 -0.66 0.05"}}, "run_times": ["a search for a fragment's poses with the learned potential PET-MAD (67 atoms): 118 s on 16 vCPUs (Intel Xeon).", "a search for a step's saddles with the learned potential PET-MAD (67 atoms): 371 s on 16 vCPUs (AMD EPYC).", "rev-vdW-DF2 search for a saddle and its ends in our DFT code, with the learned potential PET-MAD choosing the steps, 2 runs (67 atoms): 1,435 to 1,581 s each on 16 vCPUs (Intel Xeon).", "rev-vdW-DF2 relaxation of a slab in our DFT code (64 atoms): 82 s on 16 vCPUs (Intel Xeon).", "rev-vdW-DF2 single point on a slab in our DFT code, with a search for lower electronic states, 3 runs (64 to 67 atoms): 138 to 473 s each on 16 vCPUs (Intel Xeon).", "r²SCAN+rVV10 single point on a slab in our DFT code, with a search for lower electronic states, 2 runs (64 to 67 atoms): 241 to 563 s each on 16 vCPUs (AMD EPYC, Intel Xeon).", "optB88-vdW single point on a slab in our DFT code, with a search for lower electronic states, 2 runs (64 to 67 atoms): 193 to 277 s each on 16 vCPUs (AMD EPYC, Intel Xeon).", "RPBE single point on a slab in our DFT code, with a search for lower electronic states, 2 runs (64 to 67 atoms): 124 to 350 s each on 16 vCPUs (AMD EPYC, Intel Xeon).", "searches for saddles and their ends with a learned potential, and not DFT (67 atoms): 8 s on one shared H100.", "rev-vdW-DF2 force constants of an adsorbate by finite differences in our DFT code (67 atoms): 498 s on 16 vCPUs (Intel Xeon)."]}